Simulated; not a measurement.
{"formula": "C24H24BN", "space_group": "I-42m", "property": "Bader charges", "method": {"name": "r²SCAN+rVV10, with Bader's analysis of the density", "program": "our DFT code", "known_error": "In our tests on over 100 crystals, our DFT code's and VASP's mean charges of an element differed by 0.01 e in the median, and by about 0.3 e at most, in perchlorates, where our DFT code's match a calculation with all the electrons."}, "notes": ["Sites are numbered by element in the order of the structure's list, and are given only where an element's atoms differ by 0.05 e or more.", "A Bader charge is not an oxidation state: in a salt it's usually smaller, and in an alloy it also counts how the atoms share the space.", "Our own script averages the atoms' charges, and gives any maximum of the density on a bond between two like atoms of a non-metal or metalloid to those atoms.", "The remaining notes are on the crystal's structure and ground state.", "In a crystal of molecules, the gap in r²SCAN+rVV10 was typically 35 to 45% narrower than by G₀W₀ in our tests."], "structure": {"cell": {"a": 11.035, "c": 7.994}, "sites": [["C", "8i", 0.0824, 0.0824, 0.1265], ["C", "8i", 0.2104, 0.2104, 0.3808], ["C", "16j", 0.0398, 0.1925, 0.1925], ["C", "16j", 0.1021, 0.2557, 0.3166], ["H", "8i", 0.0533, 0.0533, 0.4255], ["H", "8i", 0.2422, 0.2422, 0.98], ["H", "16j", 0.0458, 0.2286, 0.8518], ["H", "16j", 0.065, 0.3397, 0.3654], ["B", "2a", 0, 0, 0], ["N", "2b", 0, 0, 0.5]], "relaxed_in": "r²SCAN+rVV10", "starting_structure": "a measured one from the Crystallography Open Database"}, "values": {"mean_charges_e": {"C": -0.15, "H": 0.12, "B": 1.99, "N": -1.14}, "charges_of_unlike_sites_e": {"C1": -0.48, "C2": -0.08, "C3": -0.09, "C4": -0.08, "H1": 0.49, "H2": 0.06, "H3": 0.04, "H4": 0.03}, "mean_basin_volumes_Å3": {"C": 11.6, "H": 6.2, "B": 2.3, "N": 15.7}}, "ground_state": {"method": "r²SCAN+rVV10", "program": "our DFT code", "energy_above_hull_meV_per_atom": 188, "magnetic_order": "none"}, "notes_on_the_results": {"notes": ["The basins leave out 9% of the cell, where the density is under 0.001 electrons per bohr³."]}, "run_times": {"this_property": ["Our DFT code, r²SCAN+rVV10 single point with Bader charges (50 atoms, 96 k-points): 29 s on 16 vCPUs (AMD EPYC)."]}}